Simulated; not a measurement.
{"formula": "Ti6CoSn2", "space_group": "P-62m", "property": "magnetic moments under pressure", "method": {"name": "r²SCAN, from cells of slightly less and more volume with the shape and atoms relaxed, at 0 K", "program": "dft", "known_error": "In our tests of r²SCAN on three strongly magnetic metals, the net moment's fall with pressure was within 12% of the measured one in two of them, but three times too small in YFe₂, and in 29 crystals whose d ln m/d ln V was 1 or more, another meta-GGA found no magnetic order in half, and typically differed by a factor of two in the rest."}, "notes": ["The values leave out spin–orbit coupling.", "The remaining notes are on the crystal's structure and ground state.", "r²SCAN puts the magnetic metals Cr, Fe and Co too low in energy beside many of their compounds, so one that has been made can seem unstable, most of all where that element is among its competing phases.", "r²SCAN can give a metal moments that are too large, or that the real one lacks, and can choose the wrong order."], "structure": {"cell": {"a": 7.526, "c": 3.211}, "sites": [["Ti", "3f", 0.3809, 0, 0], ["Ti", "3g", 0.7609, 0, 0.5], ["Co", "1a", 0, 0, 0], ["Sn", "2d", "1/3", "2/3", 0.5]], "relaxed_in": "r²SCAN", "starting_structure": "a calculated one from the Open Quantum Materials Database"}, "values": {"log_moment_slope_with_log_volume": 3.07, "hydrostatic_bulk_modulus_GPa": 118}, "ground_state": {"method": "r²SCAN", "program": "dft", "energy_above_hull_meV_per_atom": 36, "magnetic_order": "antiferromagnetic"}, "notes_on_the_results": {"notes": ["With 2% less and more volume (steps of 0.02 in ln V), and the shape and atoms relaxed, in the same magnetic order, the pressure changes by +2.47 and −2.25 GPa, which is a bulk modulus of 118 GPa. Each 1% of volume changes a by 0.31% and c by 0.37%.", "The integral of the spin density's size, which is 0.45 μB per atom, changes by −6.23% when squeezed and by +6.05% when stretched, so d ln m/d ln V is 3.07."]}, "run_times": {"this_property": ["r²SCAN relaxation in a fixed cell, 6 runs (18 atoms, 300 k-points, spin-polarised): from 1.7 min (2 steps) to 2.7 min (5 steps) on 16 vCPUs (AMD EPYC), summing to 13 min."]}}